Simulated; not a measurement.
{"formula": "Au2InAl2", "space_group": "P6_3/mmc", "property": "orbital make-up of the electronic states", "method": {"name": "r²SCAN, with Löwdin's projections of the states", "program": "our DFT code", "known_error": "In our tests on 61 crystals, our DFT code and VASP agreed within 0.05 eV on a centre and 1 point on a share nine times in ten, but another choice of orbitals often changes a share by 10 to 60% of itself, and typically moves a centre by 0.1 eV, or by 0.3 for an early metal's d and 0.7 for a metal's p."}, "notes": ["Our DFT code projects the states on free atoms' orbitals, made orthogonal by Löwdin's method, and our own script averages over energy, so counts and shares are approximate.", "A shell's centre is the mean energy of the middle 80% of its filled states, over all its element's atoms, and its marks are the means around their 10% and 90% points. Its count includes its share of the bonds, so a formally empty shell has one too.", "Energies are from the Fermi level, and states are counted down to −12 eV, or −17 for In 5s, In 5p and Al 3p. A shell may have gaps between its marks, so its centre is a mean and needn't be a level. Weight in a distant band can pull a mark far out, and the centre too.", "Densities of states are of both spins, and are converged to about 5%, except beside narrow peaks and in dips. Those at the Fermi level are averaged over about 0.1 eV, so beside a steep edge they take in its tail.", "The rest of the states lies in shells that aren't named, such as most elements' outer s, or in no orbital, as between the atoms. Most metals' empty p shells aren't projected on, so their neighbours' counts and shares take in part of that weight.", "These states are calculated without spin–orbit coupling, which would split Au 5d and In 5p."], "values": {"filled_shells": {"Au 5d": {"electrons_per_atom": 9.5, "centre_eV": -5.73, "lower_mark_eV": -6.8, "upper_mark_eV": -4.6}, "In 5s": {"electrons_per_atom": 1.3, "centre_eV": -5.42, "lower_mark_eV": -8.8, "upper_mark_eV": -1.3}, "In 5p": {"electrons_per_atom": 2.2, "centre_eV": -3.34, "lower_mark_eV": -7.7, "upper_mark_eV": -0.5}, "Al 3p": {"electrons_per_atom": 2.1, "centre_eV": -3.93, "lower_mark_eV": -7.9, "upper_mark_eV": -0.6}}, "states_at_the_fermi_level_per_eV_per_atom": 0.35, "mean_states_per_eV_per_atom_in_ranges_from_the_fermi_level": {"−1.5 to 0 eV": 0.37, "−0.3 to 0 eV": 0.35, "0 to 0.3 eV": 0.32, "0 to 1.5 eV": 0.25}, "shares_at_the_fermi_level_percent": {"Al 3p": 43, "In 5p": 22, "Au 5d": 9, "In 5s": 4, "the rest": 21}, "states_at_the_fermi_level_per_eV_per_atom_of_its_element": {"Au 5d": 0.077, "In 5s": 0.074, "In 5p": 0.4, "Al 3p": 0.38}}, "structure": {"cell": {"a": 4.22, "c": 12.809}, "sites": [["Au", "4f", "1/3", "2/3", 0.134], ["In", "2b", 0, 0, 0.25], ["Al", "4f", "1/3", "2/3", 0.5655]], "relaxed_in": "r²SCAN", "starting_structure": "a calculated one, made by putting other elements into a structure from the Materials Project or the Crystallography Open Database and relaxing it with the learned potential PET-OMat"}, "ground_state": {"method": "r²SCAN", "program": "our DFT code", "energy_above_hull_meV_per_atom": 15, "magnetic_order": "none"}, "notes_on_the_results": {"notes": ["Within 1.5 eV of the Fermi level the density of states, per eV and atom and averaged over about 0.1 eV, is highest (0.42) at −0.65 eV. Within 1.5 eV of the Fermi level it is lowest (0.19) at the upper end of that range."]}, "run_times": {"this_property": ["Our DFT code, r²SCAN single point with density of states (10 atoms, 300 k-points, 1,620-point k-mesh for the density of states): 10 s on 16 vCPUs (AMD EPYC)."]}}